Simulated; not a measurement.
{"formula": "Ga7Se10", "space_group": "R32", "property": "point defect", "of": {"defect": "N on Se's site", "site": ["Se", "18f", 0.0557, 0.8648, 0.1311]}, "method": {"name": "r²SCAN+rVV10 supercell at one k-point, searched from several starting structures in PBEsol, corrected for its size, and set against HSE06's band edges", "program": "VASP 6.6.1, with our DFT code for the band edges and the permittivity, and pydefect 0.10.1 for the correction", "known_error": "Twenty-four acceptors' levels were 0.26 eV from measured ones on average, and mostly too deep; formation energies were 0.5 eV off for Schottky and Frenkel pairs, nearly all in halides, and a like calculation of neutral oxygen vacancies was 0.8 eV off."}, "notes": ["Charges from +1 to −1 were calculated, in a supercell of 68 atoms whose images lie 13.3 Å apart. There, at one mean-value k-point, away from Γ, VASP relaxed twelve defect structures with PBEsol, and then, with r²SCAN+rVV10, the best at each charge that the defect held. A relaxation stops, often at its first step in the second functional, once it is predicted to gain under 4 meV more in the first or 8 meV in the second, and that gain is counted. One that runs out of steps may have up to 50 meV left. The size correction (after Kumagai and Oba) uses a static permittivity of 9.0 to 11.2 by axis. Of three sites it is on the one that is lowest at a charge of −1, by 0.16 and 1.42 eV in PBEsol. Its other charges were started only there, and on another site its levels may differ. Of the five sites that Se has, only three were calculated.", "N₂ is taken as no richer than at 1000 K and 1 bar, and all else is at 0 K.", "The remaining notes are on the crystal's structure and ground state.", "The gap in r²SCAN+rVV10 is typically 20 to 30% too narrow, by our tests."], "caution": "Some of these results are doubtful; see the notes after them.", "values": {"host_band_gap_eV": 2.55, "stable_charges": [1, 0, -1], "transition_levels": [{"charges": "+1/0", "above_valence_band_eV": 0.57, "below_conduction_band_eV": 1.98}, {"charges": "0/-1", "above_valence_band_eV": 0.62, "below_conduction_band_eV": 1.93}], "formation_energy_with_fermi_level_at_valence_band_top_eV": {"+1": 1.53, "0": 2.11, "-1": 2.73}, "formation_energy_with_fermi_level_in_mid_gap_eV": 1.45, "growth_for_these_energies": {"favours_the_defect": "most", "chemical_potentials_from_elements_at_0_K_eV": {"N": -1.03, "Se": -0.77}, "in_equilibrium_with": ["N₂ gas at 1000 K and 1 bar", "solid GaSe from the Materials Project", "solid Ga₂Se₃ from the Materials Project"]}, "unpaired_electrons": {"+1": 0, "0": 1, "-1": 0}, "capture_of_a_carrier": {"charge_before": 0, "captures": "electron", "zero_phonon_line_eV": 1.93, "relaxation_energy_eV": 0.86, "mean_phonon_energy_meV": 19, "huang_rhys_factor": 44.9, "classical_barrier_to_nonradiative_capture_eV": 0.33, "emission_peak_if_radiative_eV": 1.07, "emission_width_at_300_K_eV": 0.51}}, "structure": {"cell": {"a": 13.298, "c": 16.694}, "sites": [["Ga", "6c", 0, 0, 0.0733], ["Ga", "18f", 0.0047, 0.4179, 0.7494], ["Ga", "18f", 0.0794, 0.1938, 0.2713], ["Se", "6c", 0, 0, 0.3306], ["Se", "9d", 0.5861, 0, 0], ["Se", "9e", 0.1749, 0, 0.5], ["Se", "18f", 0.0311, 0.465, 0.393], ["Se", "18f", 0.0557, 0.8648, 0.1311]], "relaxed_in": "r²SCAN+rVV10", "starting_structure": "a guess, made by putting other elements into another crystal's structure, and relaxing or resizing it with learned potentials"}, "ground_state": {"method": "r²SCAN+rVV10", "program": "our DFT code", "energy_above_hull_meV_per_atom": 3, "magnetic_order": "none"}, "notes_on_the_results": {"notes": ["Aligned by the mean electrostatic potential, HSE06's valence-band top lies 0.31 eV below r²SCAN+rVV10's, and its conduction-band bottom 0.25 eV above r²SCAN+rVV10's, whose gap is 1.99 eV with the supercell's settings. Unless it is said below, a deep level stays put while those edges move, so its depth changes by that edge's shift.", "At a charge of −1, it has 3 Ga at 1.90 Å, where Se had 3 Ga at 2.43 to 2.46 Å, and lies 0.6 Å off the site. At a charge of 0, with one unpaired electron and 85% of the atoms' spin on two Se, it has 3 Ga at 1.88 to 1.90 Å, where Se had 3 Ga at 2.43 to 2.46 Å, and lies 0.6 Å off the site, and one Se atom has moved 0.7 Å off its site. At a charge of +1, it has 3 Ga at 1.87 to 1.92 Å, where Se had 3 Ga at 2.43 to 2.46 Å, and lies 0.6 Å off the site, and 2 Se atoms have moved 1.2 to 1.3 Å off their sites.", "These energies put the crystal 3 meV per atom above its competing phases of other formulas, which is within the functional's error, so it is taken as level with them, which narrows the chemical potentials' range or fixes them.", "At a charge of 0 the defect can capture an electron from the conduction-band bottom, which frees 1.93 eV. The atoms then move, by 7.9 amu^½ Å in mass-weighted distance, and give 0.86 eV to phonons, so the emission peaks at 1.07 eV. Of that relaxation, 0.09 eV is the correction for the cell's size, mostly for the ions' polarisation beyond it. The motion and its forces are only those within the cell. By the forces that set off that motion, the phonons' mean energy is 19 meV, and so the Huang–Rhys factor is 45. That makes the band 0.30 eV wide at half its height in the cold, and 0.51 eV at 300 K. The two states' parabolas cross 0.33 eV up, which is the classical barrier to capture without light. Any error in HSE06's gap passes into these energies. Stiff modes rule the phonons' mean energy, so the Huang–Rhys factor is a lower bound. In our tests in GaN, this method's emission peaks were 0.15 to 0.9 eV too low.", "At a charge of +1 at least one starting structure didn't settle, or rearranged the whole cell, and is left out.", "The charge 0 is stable by only 0.02 eV, which is within this method's error, so it may not be stable at all. Only the nearest neighbours are listed, so longer bonds may be left out. HSE06 often makes so wide a gap too narrow, by a few tenths of an eV or, in the widest, by over 2 eV, so levels may lie further from one edge or both than is given, and one just inside the true gap may be missed. The edges' error also passes into the formation energies of charged states, and of those with a shallow or localised carrier."]}, "run_times": {"this_property": ["Our DFT code, r²SCAN single point (34 atoms, 3×3×3 k-mesh): 56 s on 4 vCPUs (AMD EPYC).", "Our DFT code, r²SCAN single point (34 atoms, 54 k-points): 32 s on 16 vCPUs (AMD EPYC).", "Our DFT code, r²SCAN single point with band energies, 2 runs (34 atoms, 3×3×3 k-mesh): 30 s (bands at 11 k-points) and 41 s (bands at 25 k-points) on 16 vCPUs (AMD EPYC).", "Our DFT code, HSE06 single point with band energies (34 atoms, 2×2×2 k-mesh, bands at 3 k-points): 4.3 min on 32 vCPUs (AMD EPYC).", "Our DFT code, r²SCAN single point with band energies (34 atoms, 3×3×3 k-mesh, bands at 4 k-points): 23 s on 16 vCPUs (AMD EPYC).", "Our DFT code, r²SCAN DFPT Γ-point phonons, permittivity and Born charges with their ground state (34 atoms, 3×3×3 k-mesh, further k-points of its own for the field's response): 6.1 min on 16 vCPUs (AMD EPYC).", "pydefect, finite-size charge corrections, 13 runs: 2 s each on 4 vCPUs, summing to 26 s.", "Its runs, timed or not, include those on the perfect crystal, and any on an element, but not those behind its hull of competing phases."]}}